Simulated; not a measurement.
{"formula": "MgGe2Te3", "space_group": "Immm", "property": "infrared spectrum", "method": {"name": "r²SCAN+rVV10, from the harmonic vibrations at Γ and the Born charges, with the response to a field in r²SCAN", "program": "dft", "known_error": "In our tests of r²SCAN on 200 measured infrared and Raman lines of 41 crystals, half of the frequencies were within 1.6% and nine in ten within 7%, soft ones worst, but no intensity was compared with a measurement."}, "notes": ["By symmetry, the optical modes are 2Ag + 2B2g + 2B3g, seen in Raman spectra alone; and 3B1u + 3B2u + 3B3u, seen in infrared spectra alone.", "Only a few kinds of bond are examined in naming a mode's motion, so it may also stretch others.", "The lines are at their harmonic, transverse frequencies, and a negative one is imaginary. Stability away from Γ wasn't calculated. Intensities are areas, averaged over directions and for a mole of the formula as it's written. A relative one has the largest as 100, and is null where symmetry forbids the line. Brackets give the direction of the field that is absorbed. Only the main shares of the kinetic energy are given.", "The values leave out spin–orbit coupling."], "caution": "Some of these results are doubtful; see the notes after them.", "values": {"infrared_active_lines": 9, "strongest_line_cm-1": null, "as_calculated_for_the_unstable_structure": {"strongest_line_cm-1": null, "its_intensity_km_per_mol": null, "total_intensity_km_per_mol": 9068, "highest_polar_longitudinal_frequency_cm-1": 214, "lines": [{"frequency_cm-1": -84, "symmetry": "B2u (∥ b)", "relative_intensity": 100, "raman_active": false, "kinetic_energy": "Ge 65%, Te 35%"}, {"frequency_cm-1": -59, "symmetry": "B3u (∥ a)", "relative_intensity": 65, "raman_active": false, "kinetic_energy": "Ge 69%, Te 30%"}, {"frequency_cm-1": 42, "symmetry": "B3g", "relative_intensity": null, "raman_active": true, "kinetic_energy": "Ge 95%"}, {"frequency_cm-1": 49, "symmetry": "B1u (∥ c)", "relative_intensity": 49, "raman_active": false, "kinetic_energy": "Ge 58%, Te 32%"}, {"frequency_cm-1": 74, "symmetry": "B3g", "relative_intensity": null, "raman_active": true, "kinetic_energy": "Te 95%"}, {"frequency_cm-1": 75, "symmetry": "B2u (∥ b)", "relative_intensity": 0, "raman_active": false, "kinetic_energy": "Te 76%, Mg 15%"}, {"frequency_cm-1": 82, "symmetry": "B2g", "relative_intensity": null, "raman_active": true, "kinetic_energy": "Ge 100%"}, {"frequency_cm-1": 94, "symmetry": "B2g", "relative_intensity": null, "raman_active": true, "kinetic_energy": "Te 100%"}, {"frequency_cm-1": 96, "symmetry": "B3u (∥ a)", "relative_intensity": 1, "raman_active": false, "kinetic_energy": "Te 91%"}, {"frequency_cm-1": 106, "symmetry": "Ag", "relative_intensity": null, "raman_active": true, "kinetic_energy": "Te 89%"}, {"frequency_cm-1": 106, "symmetry": "B1u (∥ c)", "relative_intensity": 0, "raman_active": false, "kinetic_energy": "Te 94%"}, {"frequency_cm-1": 132, "symmetry": "Ag", "relative_intensity": null, "raman_active": true, "kinetic_energy": "Ge 89%"}, {"frequency_cm-1": 168, "symmetry": "B3u (∥ a)", "relative_intensity": 8, "raman_active": false, "kinetic_energy": "Mg 87%", "motion": "stretches Mg–Te"}, {"frequency_cm-1": 177, "symmetry": "B2u (∥ b)", "relative_intensity": 5, "raman_active": false, "kinetic_energy": "Mg 80%, Te 20%", "motion": "stretches Mg–Te"}, {"frequency_cm-1": 191, "symmetry": "B1u (∥ c)", "relative_intensity": 8, "raman_active": false, "kinetic_energy": "Mg 83%", "motion": "stretches Mg–Te"}]}}, "structure": {"cell": {"a": 4.228, "b": 5.926, "c": 12.592}, "sites": [["Mg", "2a", 0, 0, 0], ["Ge", "4i", 0, 0, 0.3343], ["Te", "2d", 0.5, 0, 0.5], ["Te", "4j", 0.5, 0, 0.1662]], "relaxed_in": "r²SCAN+rVV10", "starting_structure": "a calculated one from the Alexandria database"}, "ground_state": {"method": "r²SCAN+rVV10", "program": "dft", "energy_above_hull_meV_per_atom": 61, "magnetic_order": "none"}, "notes_on_the_results": {"notes": ["The mode at 84i cm⁻¹ would give the strongest line if its frequency were real. No line or strength counts as a value, since the structure is unstable.", "The Born charges, as means over directions and each element's atoms, are 3.71 for Mg, 7.27 for Ge and −6.08 for Te. A line's dipole needn't follow from the mean Born charges, since their principal values run from 2.71 to 4.64 for Mg, from 5.23 to 9.34 for Ge and from −9.44 to −2.52 for Te.", "An imaginary frequency means that in r²SCAN+rVV10 the crystal would distort along that vibration. Moving the atoms along the vibration at 84i cm⁻¹ would lower the space group to Imm2.", "The remaining notes are on the crystal's structure and ground state.", "In r²SCAN+rVV10, a gap as narrow as this crystal's is often half the real one, or less."]}, "run_times": {"this_property": ["r²SCAN+rVV10 finite-difference Γ-point phonons with their ground state (6 atoms, 243 k-points): 71 s on 16 vCPUs (Intel Xeon).", "r²SCAN DFPT permittivity and Born charges with their ground state (6 atoms, 243 k-points, 1,125-point k-mesh for the density and further k-points of its own for the field's response): 6.1 min on 16 vCPUs (Intel Xeon).", "Together these used 2.0 vCPU-hours."]}}